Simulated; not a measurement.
{"step": "MoCl4* → MoCl3* + Cl*", "covered_by": "Si*, 21 in the cell, or 16.9 a nm²", "face": "tetragonal MoSi₂(112)", "about": "Part of a network of reactions for the thermal atomic layer deposition of MoSi2 on itself. The slab was cut from the crystal at rev-vdW-DF2's lattice (a = 3.215, c = 7.867 Å), and is 8.3 Å thick, with its lowest 57% of atoms held and Si outermost. In rev-vdW-DF2 it had the lowest surface energy of 19 endings of 9 low-index faces that aren't polar, each in its smallest cell, at chemical potentials midway between those of the film's equilibria with its two neighbouring solids. In rev-vdW-DF2's tests of this slab with Cl, CO and an adatom, a finer k-mesh than the energies' moved an energy of adsorption by up to 0.02 eV (1.8%), a wider cell (where the site was the same) by 0.03 eV (2.3%), and more held layers by 0.09 eV (7.4%), where the percentages are of those energies' mean size. Its outer atoms shift off their symmetric places, in patterns that lie within 0.02 eV a cell of one another. The film is taken to be this form of the crystal, though it may grow in another, or be amorphous.", "method": "Plane-wave PAW DFT in our DFT code. rev-vdW-DF2 made the structures and vibrations, from starts that learned potentials proposed, and r²SCAN+rVV10, optB88-vdW and RPBE are single points on those structures. optB88-vdW is close kin to rev-vdW-DF2, so their agreement shows little. RPBE has no dispersion, so it binds large fragments too weakly, to the slab and to each other. A star marks what is adsorbed. Energies are electronic, with no zero-point energy unless they say so. PET-MAD ran with D3 dispersion. The slab is Mo24Si60, with its lowest 48 atoms held, in a cell of 1.24 nm² by 27.5 Å, with a dipole correction. Its k-mesh is 2×2 shifted for structures and 3×3 for energies, which are extrapolated from a Gaussian smearing of 0.2 eV. Each energy had a search for lower electronic states. rev-vdW-DF2's also tested for a magnet, and the other methods have spin only where it found one. In a bond or a structure the slab's atoms are marked (s) and the layer's (l), and z is from the slab's highest atom under the layer alone. Atoms count as bonded within 1.22 times the sum of their covalent radii plus 0.1 Å, and hollows of different stacking aren't told apart. Wavenumbers are with the slab held still, so by the reduced mass the stretch of a bond to one of its atoms is too low, by up to about half where that atom is much the lighter. The layer is held still too, so the stretch of a heavy atom's bond to one of its light atoms can be several times too low. The layer serves as the surface. Its atoms stay near their places in the lowest arrangement found in which all touch the slab, and none of the slab's moves by over about 1.8 Å. Each energy is taken against that layer alone. Whatever the equation names is added to the whole layer. Whether such a layer would form, or last at a process's temperature, isn't tested here. Each reactant and product is at its lowest found, in a cell of its own with the whole layer.", "the_layer_alone_in_rev-vdW-DF2": {"copies_by_their_bonds": {"Si to 1 Si": 10, "Si to 1 Mo and 2 Si": 5, "Si to 1 Mo and 3 Si": 2, "no bond to the slab": 2, "Si to 1 Mo and 1 Si": 1, "Si to 1 Mo and 4 Si": 1}, "contacts_of_bonding_length_between_copies": {"Si–Si": 33}, "it_rebuilds_the_face": "It moves atoms of the slab by up to about 1.6 Å."}, "search": "The learned potential PET-MAD began 18 scans and 40 guesses with the bonds half made, and refined the lowest. DFT tried 1 of its lowest paths, and a lower one may exist. Moves between sites are taken to be faster than the step.", "known_errors": ["Against 15 barriers of small molecules on Ru, Rh, Ir and NiAl, derived from measurements (three are those of functionals that match molecular beams, one of them RPBE), the mean absolute error was 0.41 eV (46% of the mean size) in rev-vdW-DF2, 0.50 (55%) in r²SCAN+rVV10, 0.35 (39%) in optB88-vdW and 0.16 (18%) in RPBE. On average rev-vdW-DF2 put the 7 from the gas 0.56 eV (77%) too low, the 5 splittings on the surface 0.29 eV (31%) too low and the 3 recombinations 0.28 eV (22%) too high. In rev-vdW-DF2, 29 differences between them of over 0.2 eV (0.87 on average) were 58% off, and 86% had the right sign. So rev-vdW-DF2 missed our pass mark (0.2 eV and 25%, with differences under 50% off and 85% right in sign). RPBE met it. Trends between faces are barely tested. No measured case had a halogen, a precursor or a large ligand, or was on Mo or a silicide.", "In all 26 whole reactions that were checked against tabulated enthalpies (of metal halides, carbonyls and RuO₄), all four methods put the way from the gaseous precursor to the film too far uphill, by a mean 1.6 to 1.9 eV a molecule (47% to 57% of the mean size). Their spread doesn't show this error, and how it's shared among the steps is unknown.", "That check is of clean faces. Among spectators only two values were checked, water's binding among O on Ru and CO's barrier to burning among O on Rh (with 0.44 of a layer, against the measured 0.5), and the mean absolute error was 0.18 eV (20% of the mean size) in rev-vdW-DF2, 0.33 (37%) in r²SCAN+rVV10, 0.18 (21%) in optB88-vdW and 0.27 (30%) in RPBE. These are too few for a pass.", "A lower arrangement may exist. A fragment that is no step's reactant has seldom had such a start.", "Of 161 random states and tops on covered faces, a search twice as long from another seed found one lower by over 0.1 eV for 29 (18%), by 1.12 eV at most, and only a higher one for 25. It found one for 1 of the 2 that had none.", "In 14 random cases with no spin in the narrower cells, VASP's r²SCAN+rVV10 gave the saddles' heights over their two ends within 0.008 eV of this program's on average (1.0% of their mean size), and 0.04 eV at worst."], "outcome": "The top is a saddle that was converged on DFT's forces, with a negative curvature along its mode. DFT relaxations from its two sides gave the structures before and after it. Those could stop at 0.05 eV/Å, so either may be a shelf and no true minimum.", "top_above_the_reactants_eV": {"covered": {"rev-vdW-DF2": 0.27, "r²SCAN+rVV10": 0.05, "optB88-vdW": 0.21, "RPBE": 0.16, "range": "0.22 eV, 128% of their mean size (0.22 eV without RPBE)"}}, "top_above_the_free_molecule_eV": {"covered": {"rev-vdW-DF2": -2.62, "r²SCAN+rVV10": -2.73, "optB88-vdW": -2.7, "RPBE": -0.83, "range": "1.90 eV, 86% of their mean size (0.11 eV without RPBE)", "signs": "agree"}, "clean": {"rev-vdW-DF2": -2.65, "r²SCAN+rVV10": -2.69, "optB88-vdW": -2.65, "RPBE": -1.21}}, "rise_of_the_top_from_the_clean_face_eV": {"rev-vdW-DF2": 0.03, "r²SCAN+rVV10": -0.05, "optB88-vdW": -0.05, "RPBE": 0.39, "range": "0.44 eV, 338% of their mean size (0.08 eV without RPBE)", "signs": "differ, but only by RPBE's"}, "rates": {"about": "By transition-state theory, at kT/h over the highest in free energy of the top and the two sides, with no tunnelling, diffusion or count of equivalent paths. Where two fragments meet, a constant is per site, and is to be multiplied by both coverages. The adsorbate's atoms vibrate harmonically on a rigid slab, with imaginary modes and those under 50 cm⁻¹ raised to that, which understates the entropy of what is loosely bound. They leave out the layer's own vibrations and the entropy of its arrangements. The products apart have no energy here, so no rise to them is counted.", "°C": [200, 300, 400], "forward": {"rev-vdW-DF2_zero_point_change_to_the_top_eV": -0.02, "rev-vdW-DF2_prefactor_over_the_top_at_300_°C_per_s": "1.1e+13", "log10_rate_constant_per_s": {"rev-vdW-DF2": [10.3, 10.8, 11.1], "r²SCAN+rVV10": [12.6, 12.7, 12.8], "optB88-vdW": [11.0, 11.3, 11.6], "RPBE": [11.5, 11.8, 12.0], "range": [2.3, 1.9, 1.7], "range_without_RPBE": [2.3, 1.9, 1.7]}}, "from_the_gas": {"about": "Of an ideal gas that is trapped at every collision, and then either leaves or takes this step, on 15 sites a nm².", "collisions_per_site_and_s_at_10_Pa": [5200.0, 4800.0, 4400.0], "log10_chance_per_collision": {"rev-vdW-DF2": [0.0, 0.0, 0.0], "r²SCAN+rVV10": [0.0, 0.0, 0.0], "optB88-vdW": [0.0, 0.0, 0.0], "RPBE": [0.0, 0.0, -0.1], "range": [0.0, 0.0, 0.1], "range_without_RPBE": [0.0, 0.0, 0.0]}}}, "in_rev-vdW-DF2": {"apart": {"MoCl4*": "Mo to 3 Si; Cl to 1 Si (×2)", "Cl*": "Cl to 1 Si"}, "along_the_path": {"before": {"eV_against_the_top_on_the_structures_mesh": -0.25, "parting_Mo1–Cl3_Å": 2.55, "bonded": "Mo to 3 Si; Cl to 1 Si (×2)"}, "top": {"eV_against_the_top_on_the_structures_mesh": 0.0, "parting_Mo1–Cl3_Å": 3.05, "bonded": "Mo to 3 Si; Cl to 1 Si (×2)"}, "after": {"eV_against_the_top_on_the_structures_mesh": -0.43, "parting_Mo1–Cl3_Å": 3.87, "bonded": "Mo to 3 Si; Cl to 1 Si (×2)"}}, "at_the_top": {"bonds_to_the_slab_Å": {"Mo1–Si(l)": [2.48, 2.52, 2.57], "Cl2–Si(l)": [2.23], "Cl3–Si(l)": [2.19]}, "own_bonds_Å": {"Mo1–Cl2": 2.71, "Mo1–Cl4": 2.37, "Mo1–Cl5": 2.33}, "bader_charge_e": -1.43, "bader_charges_e": {"Mo1": 0.99, "Cl2": -0.68, "Cl3": -0.67, "Cl4": -0.54, "Cl5": -0.52}, "work_function_eV": {"the_layer_alone": 4.59, "with_it": 5.11}, "moment_of_the_cell_μB": 1.02, "wavenumbers_cm-1": "169i 47 72 76 83 95 102 114 128 146 173 243 262 296 343", "structure_Å": "Mo1 0.00 0.00 3.25; Cl2 -0.55 -2.65 3.23; Cl3 0.76 2.83 4.12; Cl4 -2.19 0.61 3.90; Cl5 1.43 -0.78 4.91; Si(l) -0.07 2.23 2.19; Si(l) -0.96 -0.10 0.87; Si(l) 2.11 0.30 1.90; Si(l) -2.41 -2.96 2.04"}}, "doubts": ["Some of these results are doubtful; see the notes after them."], "notes_on_the_results": {"doubts": ["MoCl4* moves distant atoms of the slab or the layer by up to 0.58 Å, so its energy may include a change of the face itself.", "Cl* moves distant atoms of the slab or the layer by up to 0.56 Å, so its energy may include a change of the face itself.", "The top moves distant atoms of the slab or the layer by up to 0.59 Å, so its energy may include a change of the face itself.", "The top is taken against the reactant's rearranged layer too."]}, "run_times": ["a search for a fragment's layers with the learned potential PET-MAD (113 atoms): 2,237 s on 16 vCPUs (AMD EPYC).", "anneals by molecular dynamics, and relaxations with a learned potential, and not DFT (105 atoms): 147 s on one shared H100.", "relaxations with a learned potential, and not DFT (105 atoms): 1 s on one shared H100.", "rev-vdW-DF2 relaxation of a slab in our DFT code, 5 runs (105 atoms): 83 to 155 s each on 16 vCPUs (AMD EPYC).", "rev-vdW-DF2 single point on a slab in our DFT code, with a search for lower electronic states, 5 runs (105 atoms): 18 to 274 s each on 16 vCPUs (AMD EPYC, Intel Xeon).", "a search for a fragment's poses with the learned potential PET-MAD (110 atoms): 1,377 s on 16 vCPUs (AMD EPYC).", "a search for a step's saddles with the learned potential PET-MAD (110 atoms): 1,610 s on 16 vCPUs (Intel Xeon).", "rev-vdW-DF2 search for a saddle and its ends in our DFT code, with the learned potential PET-MAD choosing the steps (110 atoms): 1,118 s on 16 vCPUs (AMD EPYC).", "r²SCAN+rVV10 single point on a slab in our DFT code, with a search for lower electronic states, 2 runs (105 atoms): 304 to 353 s each on 16 vCPUs (Intel Xeon).", "optB88-vdW single point on a slab in our DFT code, with a search for lower electronic states, 2 runs (105 atoms): 37 to 70 s each on 16 vCPUs (AMD EPYC).", "RPBE single point on a slab in our DFT code, with a search for lower electronic states, 2 runs (105 atoms): 41 to 45 s each on 16 vCPUs (AMD EPYC, Intel Xeon).", "rev-vdW-DF2 single point on a slab in our DFT code, with a search for lower electronic states (110 atoms): 178 s on 32 vCPUs (AMD EPYC).", "r²SCAN+rVV10 single point on a slab in our DFT code, with a search for lower electronic states (110 atoms): 748 s on 32 vCPUs (Intel Xeon).", "optB88-vdW single point on a slab in our DFT code, with a search for lower electronic states (110 atoms): 172 s on 32 vCPUs (AMD EPYC).", "RPBE single point on a slab in our DFT code, with a search for lower electronic states (110 atoms): 124 s on 32 vCPUs (AMD EPYC).", "rev-vdW-DF2 force constants of an adsorbate by finite differences in our DFT code (110 atoms): 1,021 s on 16 vCPUs (AMD EPYC)."]}